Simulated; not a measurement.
{"formula": "SiC", "space_group": "P3m1", "property": "point defect", "of": {"defect": "As on Si's site", "site": ["Si", "1b", "1/3", "2/3", 0.6005]}, "method": {"name": "HSE06 supercell at one k-point, with the atoms held where r²SCAN left them after a search in PBEsol, and corrected for its size", "program": "VASP 6.6.1, with our DFT code for the band gap and the permittivities, and pydefect 0.10.1 for the correction", "known_error": "Twenty donors' levels were 0.13 eV from measured ones on average, but the eight deeper than 0.1 eV were 0.3 off and the worst 1.2."}, "notes": ["Only the nearest neighbours are listed, so longer bonds may be left out.", "The remaining notes are on the crystal's structure and ground state.", "The gap in r²SCAN is typically 20 to 30% too narrow, by our tests."], "caution": "Some of these results are doubtful; see the notes after them.", "structure": {"cell": {"a": 3.078, "c": 12.593}, "sites": [["Si", "1a", 0, 0, 0], ["Si", "1a", 0, 0, 0.4005], ["Si", "1b", "1/3", "2/3", 0.2001], ["Si", "1b", "1/3", "2/3", 0.6005], ["Si", "1c", "2/3", "1/3", 0.8003], ["C", "1a", 0, 0, 0.15], ["C", "1a", 0, 0, 0.5509], ["C", "1b", "1/3", "2/3", 0.3505], ["C", "1b", "1/3", "2/3", 0.7505], ["C", "1c", "2/3", "1/3", 0.9503]], "relaxed_in": "r²SCAN", "starting_structure": "a calculated one from the Materials Project"}, "values": {"host_band_gap_eV": 2.63, "stable_charges": [1, 0], "transition_levels": [{"charges": "+1/0", "above_valence_band_eV": 2.58, "below_conduction_band_eV": 0.05, "kind": "shallow donor"}]}, "measured": ["Measured on SiC (4H, P63mc): defect level below the conduction band 67 meV (for As, donor, hexagonal site, Hall effect).", "Measured on SiC (4H, P63mc): defect level below the conduction band 127 meV (for As, donor, cubic site)."], "ground_state": {"method": "r²SCAN", "program": "our DFT code", "energy_above_hull_meV_per_atom": 0, "magnetic_order": "none"}, "notes_on_the_results": {"notes": ["Charges from +1 to −1 were calculated, in a supercell of 120 atoms whose images lie 10.7 Å apart. There, at one mean-value k-point, away from Γ, VASP relaxed twelve defect structures with PBEsol, and then, with r²SCAN, the best at each charge that the defect held. A relaxation stops, often at its first step in the second functional, once it is predicted to gain under 4 meV more in the first or 8 meV in the second, and that gain is counted. One that runs out of steps may have up to 50 meV left. The size correction (after Kumagai and Oba) uses a static permittivity of 9.8 to 10.2 by axis. Of three sites it is on the one that is lowest at a charge of +1, by 0.07 and 0.10 eV in PBEsol. Its other charges were started only there, and on another site its levels may differ. Of the five sites that Si has, only three were calculated.", "VASP then ran HSE06 on two of the defect's structures and on the perfect cell, with the atoms held. Those are the states that were stable in r²SCAN or might become so, and the hybrid hasn't tested any other charge. The valence-band top is the perfect cell's highest level, moved by r²SCAN's step from its k-point to the true top, and the gap of 2.6 eV is HSE06's by our DFT code.", "As the Fermi level rises through the gap, the defect's charge goes from +1 to 0. (+1/0) is shallow: no deeper state of its electron was found, and a hydrogen-like model with a calculated band mass of 0.36 free-electron masses binds it by roughly 0.05 eV. No negative state was found to be stable in the gap.", "Counting from the valence-band top, the study from r²SCAN's energies, in the same gap, has (+1/0) shallow, about 0.05 eV from the conduction-band bottom by a hydrogen-like model.", "At a charge of +1, it has 4 C at 1.93 Å, where Si had 4 C at 1.89 Å.", "In HSE06 some of the charge is in a band at a charge of 0, so that state is left out.", "At a charge of −1 the extra electrons spread widely from each of the search's usual starting structures that settled in PBEsol, whose conduction band lies too low. So four distorted starting structures were relaxed again at a k-point where that band lies 0.56 eV higher. None gave a settled structure with those electrons localised in the gap. A DX centre isn't ruled out.", "These further numbers aren't settled. A state at a charge of 0 isn't counted, since some of the charge is in a band. If it is counted, then by HSE06's own states, at +1 and 0, (+1/0) lies 0.15 eV inside the conduction band. The energy of so spread an electron depends on the cell. At its one k-point, the perfect crystal's lowest empty level lies 0.47 eV above the conduction-band bottom, and the electron gains up to 0.11 eV by exchange with itself.", "A shallow level's depth isn't the hybrid's own, since the model takes its mass and permittivity from the study in r²SCAN. HSE06 often makes so wide a gap too narrow, by a few tenths of an eV or, in the widest, by over 2 eV, so levels may lie further from one edge or both than is given, and one just inside the true gap may be missed.", "Another form of this crystal is 1 meV per atom lower, so this one may be unstable to a distortion that this supercell can't hold.", "The remaining notes are on the crystal's structure and ground state.", "Another structure of this formula is level with the crystal within the error of its estimate. The estimate rests on a stored DFT result in VASP's r²SCAN, shifted by a fit to the scale of our DFT code's r²SCAN. Only the shift depends on a structure that a learned potential relaxed."]}, "run_times": {"this_property": ["Our DFT code, r²SCAN single point (10 atoms, 144 k-points): 7 s on 4 vCPUs (AMD EPYC).", "Our DFT code, HSE06 single point with band energies (10 atoms, 144 k-points, bands at 1 k-point): 27 s on 16 vCPUs (AMD EPYC).", "Our DFT code, r²SCAN single point with band energies (10 atoms, 225 k-points, bands at 4 k-points): 5 s on 4 vCPUs (AMD EPYC).", "Our DFT code, r²SCAN DFPT Γ-point phonons, permittivity and Born charges with their ground state (10 atoms, 144 k-points, further k-points of its own for the field's response): 15 s on 16 vCPUs (AMD EPYC).", "pydefect, finite-size charge corrections, 12 runs: 2 to 3 s each on 4 vCPUs (AMD EPYC), summing to 33 s.", "Its runs, timed or not, include those on the perfect crystal, and the semilocal search for the defect's structures."]}}